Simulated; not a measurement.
{"formula": "MgZn7Se8", "space_group": "F-43m", "property": "orbital make-up of the electronic states", "method": {"name": "r²SCAN, with Löwdin's projections of the states", "program": "our DFT code", "known_error": "In our tests on 61 crystals, our DFT code and VASP agreed within 0.05 eV on a centre and 1 point on a share nine times in ten, but another choice of orbitals often changes a share by 10 to 60% of itself, and typically moves a centre by 0.1 eV, or by 0.3 for an early metal's d and 0.7 for a metal's p."}, "notes": ["Our DFT code projects the states on free atoms' orbitals, made orthogonal by Löwdin's method, and our own script averages over energy, so counts and shares are approximate.", "A shell's centre is the mean energy of the middle 80% of its filled states, over all its element's atoms, and its marks are the means around their 10% and 90% points. Its count includes its share of the bonds, so a formally empty shell has one too.", "In our tests against measurement (in arXiv:1505.05245 and arXiv:2007.11150), r²SCAN put the d states of Zn and Cd 1.6 to 3.2 eV too high.", "Energies are from the valence-band top, and states are counted down to −17 eV. A shell may have gaps between its marks, so its centre is a mean and needn't be a level. Weight in a distant band can pull a mark far out, and the centre too.", "The shares of the highest filled and the lowest empty state are means over any states that are degenerate with them. Those within 0.3 eV can differ, since a flatter band nearby can outweigh that state.", "These states are calculated without spin–orbit coupling, which would split Se 4p.", "The remaining notes are on the crystal's structure and ground state.", "The gap in r²SCAN is typically 20 to 30% too narrow, by our tests."], "caution": "Some of these results are doubtful; see the notes after them.", "structure": {"cell": {"a": 11.402}, "sites": [["Mg", "4a", 0, 0, 0], ["Zn", "4b", 0.5, 0.5, 0.5], ["Zn", "24g", 0, 0.25, 0.25], ["Se", "16e", 0.128, 0.128, 0.128], ["Se", "16e", 0.6251, 0.6251, 0.6251]], "relaxed_in": "r²SCAN", "starting_structure": "an ordered model of a disordered alloy, made by putting other elements into a structure from the Materials Project or the Crystallography Open Database and relaxing it with the learned potential PET-OMat"}, "values": {"filled_shells": {"Zn 3d": {"electrons_per_atom": 10.0, "centre_eV": -6.29, "lower_mark_eV": -6.5, "upper_mark_eV": -5.8}, "Se 4p": {"electrons_per_atom": 5.2, "centre_eV": -2.31, "lower_mark_eV": -5.1, "upper_mark_eV": -0.7}}, "shares_within_0.3_eV_of_the_valence_band_top_percent": {"Se 4p": 91, "Zn 3d": 6, "the rest": 3}, "shares_within_0.3_eV_of_the_conduction_band_bottom_percent": {"Se 4p": 8, "the rest": 92}, "shares_of_the_highest_filled_state_percent": {"Se 4p": 92, "Zn 3d": 7, "the rest": 2}, "shares_of_the_lowest_empty_state_percent": {"Se 4p": 1, "the rest": 99}}, "ground_state": {"method": "r²SCAN", "program": "our DFT code", "energy_above_hull_meV_per_atom": 9, "magnetic_order": "none"}, "notes_on_the_results": {"notes": ["The rest of the states lies in shells that aren't named, such as most elements' outer s, or in no orbital, as between the atoms. At the conduction-band bottom it is so large that the named shells are a poor description. Most metals' empty p shells aren't projected on, so their neighbours' counts and shares take in part of that weight."]}, "run_times": {"this_property": ["Our DFT code, r²SCAN single point with density of states (16 atoms, 4×4×4 k-mesh, 9×9×9 k-mesh for the density of states): 21 s on 16 vCPUs (AMD EPYC)."]}}